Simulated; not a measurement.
{"formula": "AgAlSiSe4", "space_group": "I-4", "property": "point defect", "of": {"defect": "Si on Al's site"}, "method": {"name": "HSE06 supercell at one k-point, with the atoms held where r²SCAN+rVV10 left them after a search in PBEsol, and corrected for its size", "program": "VASP 6.6.1, with our DFT code for the band gap and the permittivities, and pydefect 0.10.1 for the correction"}, "notes": ["Charges from +1 to −3 were calculated, in a supercell of 56 atoms whose images lie 11.5 Å apart. There, at one mean-value k-point, away from Γ, VASP relaxed 14 defect structures with PBEsol, and then, with r²SCAN+rVV10, the best at each charge that the defect held. A relaxation stops, often at its first step in the second functional, once it is predicted to gain under 4 meV more in the first or 8 meV in the second, and that gain is counted. One that runs out of steps may have up to 50 meV left. The size correction (after Kumagai and Oba) uses a static permittivity of 8.5 to 8.7 by axis.", "Only the nearest neighbours are listed, so longer bonds may be left out.", "The remaining notes are on the crystal's structure and ground state.", "r²SCAN+rVV10 puts Cu's and Ag's filled d levels too high, so such a compound's gap is typically 0.6 to 1.1 eV too narrow, and can close."], "caution": "Some of these results are doubtful; see the notes after them.", "values": {"host_band_gap_eV": 2.94, "stable_charges": [1, -1], "transition_levels": [{"charges": "+1/-1", "above_valence_band_eV": 2.16, "below_conduction_band_eV": 0.78}]}, "structure": {"cell": {"a": 5.766, "c": 10.184}, "sites": [["Ag", "2a", 0, 0, 0], ["Al", "2c", 0, 0.5, 0.25], ["Si", "2b", 0, 0, 0.5], ["Se", "8g", 0.2166, 0.2304, 0.6354]], "relaxed_in": "r²SCAN+rVV10", "starting_structure": "a guess, made by putting other elements into a structure that a learned potential had relaxed, and scaling its cell"}, "ground_state": {"method": "r²SCAN+rVV10", "program": "our DFT code", "energy_above_hull_meV_per_atom": 0, "magnetic_order": "none"}, "notes_on_the_results": {"notes": ["VASP then ran HSE06 on four of the defect's structures and on the perfect cell, with the atoms held. Those are the states that were stable in r²SCAN or might become so, and the hybrid hasn't tested any other charge. The valence-band top is the perfect cell's highest level, moved by r²SCAN's step from its k-point to the true top, and the gap of 2.9 eV is HSE06's by our DFT code.", "As the Fermi level rises through the gap, the defect's charge goes from +1 to −1. (+1/−1) lies 2.16 eV above the valence-band top and 0.78 eV below the conduction-band bottom. It takes more than one electron at once (negative U), and there the charge 0 lies 0.11 eV higher.", "Counting from the valence-band top, the study from r²SCAN+rVV10's energies, in the same gap, has (+1/−1) at 2.08 eV.", "At a charge of +1, it has 4 Se at 2.31 Å, where Al had 4 Se at 2.41 Å. At a charge of −1, it has 4 Se at 2.52 to 2.69 Å, where Al had 4 Se at 2.41 Å, and lies 0.5 Å off the site.", "HSE06 often makes so wide a gap too narrow, by a few tenths of an eV or, in the widest, by over 2 eV, so levels may lie further from one edge or both than is given, and one just inside the true gap may be missed."], "on_the_method": {"known_error": "This sort of defect wasn't checked systematically, but donors' levels deeper than 0.1 eV were 0.3 eV from measured ones on average, and anion vacancies' 0.5 eV."}}, "run_times": {"this_property": ["Our DFT code, r²SCAN single point, 2 runs (7 atoms): 13 s (245 k-points) and 14 s (4×4×4 k-mesh) on 4 vCPUs (AMD EPYC).", "Our DFT code, r²SCAN single point with band energies, 2 runs (7 atoms, 4×4×4 k-mesh): 12 s (bands at 19 k-points) and 20 s (bands at 63 k-points) on 4 vCPUs (AMD EPYC).", "Our DFT code, HSE06 single point with band energies (7 atoms, 4×4×4 k-mesh, bands at 4 k-points): 25 s on 16 vCPUs (AMD EPYC).", "Our DFT code, r²SCAN single point with band energies (7 atoms, 5×5×5 k-mesh, bands at 4 k-points): 6 s on 4 vCPUs (AMD EPYC).", "Our DFT code, r²SCAN DFPT Γ-point phonons, permittivity and Born charges with their ground state (7 atoms, 5×5×5 k-mesh, further k-points of its own for the field's response): 29 s on 16 vCPUs (Intel Xeon).", "pydefect, finite-size charge corrections, 18 runs: 2 to 3 s each on 4 vCPUs, summing to 37 s.", "Its runs, timed or not, include those on the perfect crystal, and the semilocal search for the defect's structures."]}}